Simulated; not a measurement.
{"formula": "Na2CN2", "space_group": "C2/m", "property": "relaxed structure and formation energy", "method": {"name": "r²SCAN", "program": "our DFT code", "known_error": "On compounds other than oxides and halides in our tests, it missed measured formation enthalpies by 0.06 eV per atom and volumes by 1.6% on average. Its competing phases and elements may have used any of our builds. Put on one zero, their energies agreed within 0.13 meV per atom in nine of ten, but about one magnetic run in fifty ended in another state."}, "notes": ["A learned potential took the relaxation's first steps, and DFT finished it. No distortion of lower symmetry was looked for, except any that an order of spins or orbitals brings, so the crystal may be unstable against one.", "The hull is built from a list of measured and predicted phases of these elements, in the same method. Most of those were relaxed by a learned potential and then loosely by DFT, which in a few left the potential's cell as it was.", "The formation energy is relative to bcc Na, graphite and N₂ molecules.", "The gap in r²SCAN is typically 20 to 30% too narrow, by our tests."], "structure": {"cell": {"a": 5.016, "b": 4.953, "c": 5.439, "beta": 108.99}, "sites": [["Na", "4i", 0.3224, 0, 0.693], ["C", "2a", 0, 0, 0], ["N", "4i", 0.1625, 0, 0.2259]], "relaxed_in": "r²SCAN", "before_relaxation": {"source": "a calculated one from the Materials Project", "space_group": "C2/m", "cell": {"a": 4.98, "b": 4.938, "c": 5.507, "beta": 109.74}, "sites": [["Na", "4i", 0.3249, 0, 0.6913], ["C", "2a", 0, 0, 0], ["N", "4i", 0.1562, 0, 0.2286]]}}, "values": {"formation_energy_eV_per_atom": -0.58, "energy_above_hull_meV_per_atom": 0, "cohesive_energy_eV_per_atom": 4.45, "band_gap_eV": 3.75, "gap_is_direct": false, "least_direct_gap_eV": 3.94, "density_g_per_cm3": 2.24, "volume_Å3_per_atom": 12.78, "magnetic_order": "none", "dimensions_of_bonding": 3, "is_polar": false, "nearest_neighbours_Å": {"C–N": 1.23, "Na–N": 2.4}, "neighbours": {"Na": "5 N at 2.40 to 2.61 Å and 1 C at 2.68 Å [2 more C at 2.96 Å]", "C": "2 N at 1.23 Å (180° apart) and 2 Na at 2.68 Å", "N": "1 C at 1.23 Å and 5 Na at 2.40 to 2.61 Å"}, "shortest_distances_of_other_pairs_Å": {"Na–Na": 3.16}, "lowest_mixture_of_other_formulas": [{"formula": "Na5(CN2)3", "space_group": "Im-3m", "share_of_atoms": 0.933, "formation_energy_eV_per_atom": -0.449, "structure_is_from": "the Materials Project"}, {"formula": "Na", "share_of_atoms": 0.067}], "energy_above_that_mixture_meV_per_atom": -161}, "notes_on_the_results": {"notes": ["Through its 5 N, Na shares edges with 8 Na, and corners with 4 Na (Na–N–Na 161°). That count leaves out C.", "Only estimates put some other structures of this formula higher, so one may still be lower. They rest partly on a stored DFT result in ABINIT's r²SCAN, shifted by a fit to the scale of our DFT code's r²SCAN, and partly on a structure that a learned potential relaxed, and DFT didn't. The nearest are in space groups I4/mmm and P-1, and are estimated to lie about 20 and 30 meV per atom higher.", "The relaxed crystal is itself among the listed phases, one from the Materials Project, and the Materials Project or the COD lists a sample in its space group.", "No moments survive from a start with parallel spins.", "The band gap is indirect, from the zone-boundary point k = (0, 0, 0.5) to Γ. The least direct gap lies at Γ. Here k is in the reciprocal axes of the conventional cell."]}, "run_times": {"relaxation_and_ground_state": ["Our DFT code, r²SCAN single point, 2 runs (5 atoms): 3 s (144 k-points, spin-polarised) and 4 s (576 k-points) on 4 vCPUs (AMD EPYC).", "Our DFT code, r²SCAN relaxation (5 atoms, 144 k-points, 7 steps): 4 s on 4 vCPUs (AMD EPYC).", "Our DFT code, r²SCAN single point with band energies, 2 runs (5 atoms, 144 k-points): 5 s (bands at 20 k-points) and 7 s (bands at 265 k-points) on 4 vCPUs (AMD EPYC).", "Together these used 92 vCPU-seconds."]}}